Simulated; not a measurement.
{"formula": "Ba2Pt3RuO12", "space_group": "R-3m", "property": "magnetic ground state among collinear orders", "method": {"name": "r²SCAN", "program": "dft", "known_error": "On oxides and halides that come out as metals without a U in our tests, it told rightly whether a magnet has a net moment or is an antiferromagnet in 25 of 44, and gave moments to 32 of 38 that have no magnetic order. Its competing phases and elements may have used any of our builds. Put on one zero, their energies agreed within 0.13 meV per atom in nine of ten, but about one magnetic run in fifty ended in another state."}, "notes": ["The moments are spins alone, and a site's is that within a sphere whose radius is about 0.4 of its atom's shortest bond. That holds only a third to three quarters of a 4d or 5d ion's spin.", "A label such as O1 counts that element's sites, in the structure's order.", "The values with spin–orbit coupling rest on a further run, with no atom moved and the spins started along c. All the others leave it out.", "The polarisation is averaged over about 0.1 eV.", "Without a U, r²SCAN can turn an insulating oxide or halide with moments into a metal.", "The magnetic orders were compared without spin–orbit coupling, which is strong on Ru, and can change which is lowest.", "r²SCAN can give a metal moments that are too large, or that the real one lacks, and can choose the wrong order."], "caution": "Some of these results are doubtful; see the notes after them.", "values": {"magnetic_order": "ferromagnetic", "kind_of_order_is_decided_in_this_method": true, "net_moment_μB_per_formula_unit": 1.75, "magnetisation_T": 0.082, "site_moments_μB": {"Pt": [0.05, -0.14], "Ru": 0.97, "O1": 0.06, "O2": [0.12, -0.05]}, "spin_polarisation_at_fermi_level_percent": 44, "with_spin_orbit": {"sizes_of_spin_moments_μB": {"Pt": 0.04, "Ru": 0.99}, "net_spin_moment_μB_per_formula_unit": 1.55}, "without_it_on_the_same_k_points": {"sizes_of_spin_moments_μB": {"Pt": {"from": 0.05, "to": 0.18}, "Ru": 0.96}, "net_spin_moment_μB_per_formula_unit": 1.61}, "list_of_orders": [{"order": "parallel spins with another filling of the orbitals", "energy_meV_per_magnetic_atom": -9.2}, {"order": "parallel spins", "energy_meV_per_magnetic_atom": 0}, {"order": "spins opposed in 2/3 of the Ru–Ru pairs at 7.03 Å and 2/3 at 7.10 Å", "energy_meV_per_magnetic_atom": 41}, {"order": "spins opposed in none of the Ru–Ru pairs at 7.03 Å and all at 7.10 Å", "energy_meV_per_magnetic_atom": 52}]}, "structure": {"cell": {"a": 7.026, "c": 17.47}, "sites": [["Ba", "6c", 0, 0, 0.3528], ["Pt", "9d", 0.5, 0, 0.5], ["Ru", "3a", 0, 0, 0], ["O", "18h", 0.13, 0.87, 0.9419], ["O", "18h", 0.1343, 0.8657, 0.2041]], "relaxed_in": "r²SCAN", "starting_structure": "a calculated one from the Alexandria database"}, "ground_state": {"method": "r²SCAN", "program": "dft", "energy_above_hull_meV_per_atom": 62}, "notes_on_the_results": {"notes": ["By their coarse meshes of k-points, the list's energies can be several meV off.", "This is the lowest state found from 20 collinear starts. The list's distances and energies, per Ru, are from rougher runs with fewer k-points, on one structure close to the final one. With the two compared states relaxed and with the full k-points, the best other state (spins opposed in 2/3 of the pairs at 7.03 Å and 1/3 at 7.10 Å) lies 29 meV per Ru higher.", "The best other state has relaxed into a structure that differs from the ground state's by shifts of up to 0.54 Å. A start with parallel spins that is relaxed from there reaches no clearly lower form."]}}